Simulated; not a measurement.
{"formula": "SrHf0.75Zr0.25O3", "space_group": "I4/mcm", "property": "random alloy", "of": {"alloy": "SrHf1-xZrxO3", "x": 0.25}, "method": {"name": "r²SCAN on a special quasirandom cell of 120 atoms, at 0 K and without the entropy of mixing; the gap is HSE06's without spin–orbit coupling, self-consistent on one k-point, plus what a dense mesh adds in the end members, and with degenerate band edges averaged", "program": "The DFT code, and icet 4.0 for the arrangement", "known_error": "In our tests on crystals other than halides to which it gave 4 to 6 eV, HSE06 missed 14 measured band gaps by 0.4 eV on average, nearly always too narrow, and 28 edges of absorption by as much, either way."}, "notes": ["In our tests two codes' mixing energies differed by up to 1.3 meV per atom, which here would be 0.03 eV in the interaction parameter.", "The distances are means over each shared site's 6 nearest atoms in the structure that is given, and leave out any bond that the cell has formed since.", "The formation energy is relative to fcc Sr (ferromagnetic in r²SCAN, unlike the real metal; the moments lower that metal by about 8 meV per Sr atom), hcp Hf, ω-Zr (lower in r²SCAN than its usual form) and O₂ molecules.", "Coordinates of k are in the reciprocal axes of the conventional cell."], "caution": "Some of these results are doubtful; see the notes after them.", "values": {"band_gap_eV": 5.64, "band_gap_with_spin_orbit_eV": 5.52, "gap_type": "indirect", "valence_top_at": "zone-boundary point k = (0.5, 0.5, 0)", "conduction_bottom_at": "Γ", "least_direct_gap_eV": 5.8, "bowing_at_this_x_eV": null, "end_members_gaps_in_this_structure_eV": {"SrHfO3": 5.72, "SrZrO3": 5.22}, "mixing_energy_meV_per_atom": -3.7, "interaction_parameter_eV_per_shared_site": -0.098, "formation_energy_eV_per_atom": -3.633, "density_g_per_cm3": 7.06, "volume_Å3_per_atom": 13.74, "volume_above_vegards_law_percent": 0.0, "mean_lengths_of_the_given_structures_bonds_Å": {"Hf–O": 2.08, "Zr–O": 2.09}}, "structure": {"cell": {"a": 5.785, "c": 8.213}, "sites": [["Sr", "4b", 0, 0.5, 0.25], [{"Hf": 0.75, "Zr": 0.25}, "4c", 0, 0, 0], ["O", "4a", 0, 0, 0.25], ["O", "8h", 0.2097, 0.7097, 0]], "relaxed_in": "r²SCAN", "starting_structure": "one between the relaxed SrHfO3 and SrZrO3, both begun in the structure of SrHfO3, which is a calculated one from the Materials Project"}, "ground_state": {"method": "r²SCAN", "program": "dft", "energy_above_hull_meV_per_atom": 4}, "notes_on_the_results": {"notes": ["The cell didn't keep the structure that is given, since the atoms of one kind of site moved 0.34 Å together, so its values are those of a distorted form.", "The conduction bottom is the mean of levels that lie up to 0.22 eV apart in this cell.", "The gap with spin–orbit coupling is HSE06's, less the 0.12 eV that the coupling takes from r²SCAN's gap in this cell.", "The bowing has no value, since the cell left the end members' symmetry. Taken as they stand, the gaps would give −0.23 eV.", "By a learned potential, SrHfO3 would distort in this structure and gain 4 meV per atom. Its energy and volume leave that out, while the alloy's cell was free to distort, so the mixing energy may be too low, and the departure from Vegard's law may be the distortion's.", "By a learned potential, SrZrO3 would distort in this structure and gain 6 meV per atom. Its energy and volume leave that out, while the alloy's cell was free to distort, so the mixing energy may be too low, and the departure from Vegard's law may be the distortion's.", "Among measured and predicted phases the hull is of SrHfO3 (Pnma) and SrZrO3 (Pnma), and lies 8 meV per atom below the end members in this structure, from which the mixing energy is taken.", "The structure is the supercell's average, in SrHfO3's symmetry, and the atoms lie up to 0.37 Å from its sites. A learned potential took the relaxation's first steps, and DFT finished it.", "Another structure of this formula, one built by analogy with a form of Sr₄Hf₃TiO₁₂, in space group P-1, lies 4 meV per atom below the crystal, which counts as a tie, and has nearly the same volume."]}, "run_times": {"this_property": ["r²SCAN single point, 3 runs (10 atoms): from 6 s (75 k-points) to 22 s (75 k-points, spin-polarised) on 4 vCPUs, summing to 44 s.", "r²SCAN relaxation (10 atoms, 75 k-points, 5 steps): 9 s on 4 vCPUs (Intel Xeon Platinum 8488C).", "r²SCAN single point with band energies, 2 runs (10 atoms, 75 k-points): 4 s (bands at 17 k-points) and 6 s (bands at 60 k-points) on 4 vCPUs (AMD EPYC 9R45).", "r²SCAN+SOC single point with band energies, 2 runs (10 atoms, 75 k-points): 19 s (bands at 10 k-points) and 26 s (with a search for the band edges over many further k-points) on 4 vCPUs (Intel Xeon).", "The learned potential PET-MAD, first guess at the structure, which DFT may not use (10 atoms): 14 s on 4 vCPUs (AMD EPYC).", "r²SCAN single point, 4 runs (10 atoms): from 7 s (75 k-points, spin-polarised) to 9 s (96 k-points) on 4 vCPUs, summing to 31 s.", "r²SCAN relaxation (10 atoms, 75 k-points, 5 steps): 7 s on 4 vCPUs (Intel Xeon).", "r²SCAN relaxation (120 atoms, 2×2×2 k-mesh, 10 steps): 4.8 min on 16 vCPUs (Intel Xeon).", "r²SCAN single point with band energies, 5 runs (10 atoms): from 4 s (75 k-points, bands at 6 k-points) to 12 s (75 k-points, bands at 60 k-points) on 4 vCPUs (Intel Xeon), summing to 32 s.", "r²SCAN single point with band energies (120 atoms, 1 k-point, bands at 7 k-points): 80 s on 16 vCPUs (Intel Xeon).", "The learned potential PET-MAD, relaxations of the shaken end members, with the choice of their supercell (120 atoms): 4.7 min on 4 vCPUs (AMD EPYC).", "HSE06 single point with band energies, 4 runs (10 atoms, bands at 3 k-points): from 15 s (75 k-points) to 22 s (12 k-points) on 16 vCPUs (Intel Xeon), summing to 68 s.", "icet and the learned potential PET-MAD, search for a special quasirandom structure, and its relaxation to start DFT from (120 atoms): 42 s on 4 vCPUs (AMD EPYC).", "r²SCAN+SOC single point with band energies, 2 runs (10 atoms, 12 k-points, bands at 3 k-points): 11 to 12 s each on 4 vCPUs (Intel Xeon).", "r²SCAN+SOC single point with band energies (120 atoms, 1 k-point, bands at 2 k-points): 2.5 min on 16 vCPUs (Intel Xeon).", "HSE06 single point with unfolded bands (120 atoms, 1 k-point, bands at 3 k-points): 64 min on 16 vCPUs (Intel Xeon).", "Together these used 20 vCPU-hours.", "Of these, the runs added for a random alloy's supercell (methods run: r²SCAN, a learned potential, HSE06, r²SCAN+SOC) used 20 vCPU-hours.", "A calculation may also rest on runs that weren't added for it.", "Its runs, timed or not, include those on its pure end members."]}}